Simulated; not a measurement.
{"formula": "W2O3(PO4)2", "space_group": "Pnma", "property": "electronic permittivity and Born charges", "method": {"name": "HSE06 perturbation theory, with the ions held, on the structure from r²SCAN", "program": "dft", "known_error": "In our tests of HSE06 on 19 crystals without moments, the electronic permittivity was typically 2% from the measured one, and at worst 35% too low."}, "notes": ["The indices and the reflectance, at normal incidence, hold well below the gap and above the vibrations, and the polarisability is by Clausius and Mossotti's relation. A single permittivity is a mean over directions, and the single index and the reflectance follow from the mean electronic permittivity. The principal indices are listed lowest first, and the birefringence is their spread.", "Tensors have x along a and y in the plane of a and b, and a Born tensor is that of the atom at its site's listed position, with a row for each direction of the field. An element's sites are numbered in the structure's order.", "The structure's stability wasn't tested in HSE06.", "The values leave out spin–orbit coupling.", "The remaining notes are on the crystal's structure and ground state.", "The gap in r²SCAN is typically 20 to 30% too narrow, by our tests."], "structure": {"cell": {"a": 15.841, "b": 6.256, "c": 8.019}, "sites": [["W", "4c", 0.0606, 0.25, 0.2356], ["W", "4c", 0.1975, 0.25, 0.597], ["P", "4c", 0.2449, 0.25, 0.003], ["P", "4c", 0.4153, 0.25, 0.5915], ["O", "4c", 0.1043, 0.25, 0.6985], ["O", "4c", 0.1525, 0.25, 0.0399], ["O", "4c", 0.157, 0.25, 0.376], ["O", "4c", 0.2617, 0.25, 0.8148], ["O", "4c", 0.3278, 0.25, 0.5176], ["O", "4c", 0.4813, 0.25, 0.453], ["O", "4c", 0.4881, 0.25, 0.1097], ["O", "8d", 0.0683, 0.5556, 0.206], ["O", "8d", 0.2095, 0.556, 0.5818]], "relaxed_in": "r²SCAN", "starting_structure": "a calculated one from the Materials Project"}, "values": {"electronic_permittivity": 3.36, "refractive_index": 1.83, "principal_refractive_indices": [1.79, 1.851, 1.856], "birefringence": 0.066, "reflectance_below_the_gap": 0.086, "electronic_polarisability_Å3_per_formula_unit": 20.9, "electronic_permittivity_tensor": [[3.2, 0, 0], [0, 3.45, 0], [0, 0, 3.43]], "born_charges_e": [{"site": "W1", "mean": 6.78, "tensor": [[6.73, 0, 1.31], [0, 6.79, 0], [1.57, 0, 6.82]]}, {"site": "W2", "mean": 6.53, "tensor": [[5.44, 0, 1.32], [0, 6.81, 0], [1.5, 0, 7.35]]}, {"site": "P1", "mean": 4.75, "tensor": [[3.72, 0, 0.57], [0, 5.78, 0], [-0.95, 0, 4.76]]}, {"site": "P2", "mean": 5.06, "tensor": [[5.06, 0, -0.61], [0, 5.83, 0], [-0.31, 0, 4.28]]}, {"site": "O1", "mean": -1.09, "tensor": [[-1.54, 0, 0.64], [0, -0.62, 0], [0.7, 0, -1.11]]}, {"site": "O2", "mean": -2.0, "tensor": [[-2.6, 0, 0.91], [0, -1.31, 0], [1.38, 0, -2.07]]}, {"site": "O3", "mean": -2.73, "tensor": [[-2.75, 0, -2.62], [0, -1.04, 0], [-2.57, 0, -4.39]]}, {"site": "O4", "mean": -2.24, "tensor": [[-1.21, 0, -0.63], [0, -1.26, 0], [-0.58, 0, -4.27]]}, {"site": "O5", "mean": -2.01, "tensor": [[-3.54, 0, -0.01], [0, -1.3, 0], [-0.13, 0, -1.19]]}, {"site": "O6", "mean": -2.45, "tensor": [[-3.0, 0, 2.36], [0, -1.29, 0], [1.86, 0, -3.05]]}, {"site": "O7", "mean": -1.19, "tensor": [[-1.42, 0, -0.71], [0, -0.63, 0], [-0.71, 0, -1.52]]}, {"site": "O8", "mean": -2.36, "tensor": [[-1.18, -0.01, -0.13], [-0.52, -4.43, 1.27], [0.07, 1.1, -1.47]]}, {"site": "O9", "mean": -2.35, "tensor": [[-1.26, -0.98, 0.14], [-1.03, -4.45, 0.81], [-0.06, 0.53, -1.33]]}]}, "ground_state": {"method": "r²SCAN", "program": "dft", "energy_above_hull_meV_per_atom": 0, "magnetic_order": "none"}, "run_times": {"this_property": ["HSE06 single point (60 atoms, 4 k-points): 27 s on 16 vCPUs (AMD EPYC).", "HSE06 DFPT permittivity and Born charges with their ground state (60 atoms, 4 k-points, further k-points of its own for the field's response): 2.1 min on 32 vCPUs (Intel Xeon).", "Together these used 75 vCPU-minutes."]}}